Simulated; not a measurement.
{"formula": "Yb2Te2S2O13", "space_group": "P-1", "property": "electric field gradients and quadrupole couplings", "method": {"name": "r²SCAN", "program": "dft", "known_error": "In our tests on 74 crystals, none a known magnet or with a U, 83 quadrupole couplings lay typically 10% from the measured ones, but small ones can be far off, and in four salts with nearly degenerate d orbitals Fe's Mössbauer splittings were mostly 1.6 to 3 times too large."}, "notes": ["The gradients are for atoms at rest. Vzz is the tensor's principal value of largest size. A coupling is the size of eQVzz/h, for the isotope's tabulated quadrupole moment Q (Stone, IAEA, INDC(NDS)-0833, 2021). A site's number counts its element's sites in the structure's order.", "Spin–orbit coupling is left out, which can move the gradients at and beside Yb and Te. In our tests it moved some heavy elements' by next to nothing, and Bi's in Bi₂Se₃ by over half.", "The gradients are those of the magnetic state, whose order, uneven filling of the orbitals or slight distortion can give a site a gradient or an asymmetry that the structure's symmetry forbids. Where it makes a site's atoms differ, the largest is given. An NQR line leaves out the hyperfine field of that order, which would split it.", "The remaining notes are on the crystal's structure and ground state.", "r²SCAN binds trivalent Yb too weakly, by about 0.6 eV for each Yb atom beyond its usual error, and divalent YbCl₂ by 0.4, in our tests against measurement. It also puts Yb's filled 4f levels too high, which narrows the gap of a compound of divalent Yb or closes it.", "Beside the open 4f shell of trivalent Ce, Eu or Yb, the gap in r²SCAN usually opens at the 4f levels, and was 4 to 8 times too narrow in our tests on five oxides.", "With spin–orbit coupling a gap in r²SCAN is usually too narrow, so it needn't be nearer the real one than the gap without.", "r²SCAN can choose the wrong magnetic order, or give one to a crystal that really has none."], "caution": "Some of these results are doubtful; see the notes after them.", "values": {"sites": {"Yb1": {"Vzz_1e21_V_per_m2": null}, "Yb2": {"Vzz_1e21_V_per_m2": null}, "Te1": {"Vzz_1e21_V_per_m2": -50.5, "asymmetry": 0.32}, "Te2": {"Vzz_1e21_V_per_m2": -55.8, "asymmetry": 0.5}, "S1": {"Vzz_1e21_V_per_m2": 0.83, "asymmetry": 0.98, "isotope": "33S", "quadrupole_coupling_size_MHz": 1.39, "highest_NQR_line_MHz": 0.801}, "S2": {"Vzz_1e21_V_per_m2": -0.43, "asymmetry": 0.91, "isotope": "33S", "quadrupole_coupling_size_MHz": 0.726, "highest_NQR_line_MHz": 0.411}, "O1": {"Vzz_1e21_V_per_m2": 13.9, "asymmetry": 0.08, "Vzz_axis": "towards a neighbouring S", "isotope": "17O", "quadrupole_coupling_size_MHz": 8.62, "highest_NQR_line_MHz": 2.58}, "O2": {"Vzz_1e21_V_per_m2": 14.0, "asymmetry": 0.15, "Vzz_axis": "towards a neighbouring S", "isotope": "17O", "quadrupole_coupling_size_MHz": 8.67, "highest_NQR_line_MHz": 2.59}, "O3": {"Vzz_1e21_V_per_m2": 11.9, "asymmetry": 0.09, "Vzz_axis": "towards a neighbouring Te", "isotope": "17O", "quadrupole_coupling_size_MHz": 7.39, "highest_NQR_line_MHz": 2.21}, "O4": {"Vzz_1e21_V_per_m2": 13.7, "asymmetry": 0.1, "Vzz_axis": "towards a neighbouring S", "isotope": "17O", "quadrupole_coupling_size_MHz": 8.46, "highest_NQR_line_MHz": 2.53}, "O5": {"Vzz_1e21_V_per_m2": 13.8, "asymmetry": 0.06, "Vzz_axis": "towards a neighbouring S", "isotope": "17O", "quadrupole_coupling_size_MHz": 8.54, "highest_NQR_line_MHz": 2.56}, "O6": {"Vzz_1e21_V_per_m2": 13.8, "asymmetry": 0.05, "Vzz_axis": "towards a neighbouring S", "isotope": "17O", "quadrupole_coupling_size_MHz": 8.54, "highest_NQR_line_MHz": 2.56}, "O7": {"Vzz_1e21_V_per_m2": 13.7, "asymmetry": 0.1, "Vzz_axis": "towards a neighbouring S", "isotope": "17O", "quadrupole_coupling_size_MHz": 8.47, "highest_NQR_line_MHz": 2.54}, "O8": {"Vzz_1e21_V_per_m2": 10.5, "asymmetry": 0.43, "Vzz_axis": "towards a neighbouring Te", "isotope": "17O", "quadrupole_coupling_size_MHz": 6.48, "highest_NQR_line_MHz": 1.88}, "O9": {"Vzz_1e21_V_per_m2": 10.6, "asymmetry": 0.26, "Vzz_axis": "towards a neighbouring Te", "isotope": "17O", "quadrupole_coupling_size_MHz": 6.56, "highest_NQR_line_MHz": 1.94}, "O10": {"Vzz_1e21_V_per_m2": 14.0, "asymmetry": 0.02, "Vzz_axis": "towards a neighbouring S", "isotope": "17O", "quadrupole_coupling_size_MHz": 8.65, "highest_NQR_line_MHz": 2.59}, "O11": {"Vzz_1e21_V_per_m2": 9.8, "asymmetry": 0.77, "Vzz_axis": "at 19° to its shortest bond (to Te)", "isotope": "17O", "quadrupole_coupling_size_MHz": 6.07, "highest_NQR_line_MHz": 1.67}, "O12": {"Vzz_1e21_V_per_m2": 10.2, "asymmetry": 0.88, "Vzz_axis": "at 22° to its shortest bond (to Te)", "isotope": "17O", "quadrupole_coupling_size_MHz": 6.3, "highest_NQR_line_MHz": 1.7}, "O13": {"Vzz_1e21_V_per_m2": 13.9, "asymmetry": 0.1, "Vzz_axis": "towards a neighbouring S", "isotope": "17O", "quadrupole_coupling_size_MHz": 8.59, "highest_NQR_line_MHz": 2.57}}}, "structure": {"cell": {"a": 5.346, "b": 8.232, "c": 13.24, "alpha": 88.9, "beta": 87.7, "gamma": 72.56}, "sites": [["Yb", "2i", 0.0935, 0.2328, 0.3801], ["Yb", "2i", 0.2369, 0.2226, 0.8741], ["Te", "2i", 0.4455, 0.5758, 0.3653], ["Te", "2i", 0.4573, 0.4464, 0.117], ["S", "2i", 0.1097, 0.0854, 0.1267], ["S", "2i", 0.2695, 0.0739, 0.6217], ["O", "2i", 0.0438, 0.1908, 0.219], ["O", "2i", 0.112, 0.9776, 0.8952], ["O", "2i", 0.1263, 0.5892, 0.1331], ["O", "2i", 0.1435, 0.1599, 0.7153], ["O", "2i", 0.1576, 0.9389, 0.5945], ["O", "2i", 0.1563, 0.1971, 0.0441], ["O", "2i", 0.2208, 0.2045, 0.54], ["O", "2i", 0.256, 0.5623, 0.5745], ["O", "2i", 0.3079, 0.4034, 0.3323], ["O", "2i", 0.3489, 0.9422, 0.1411], ["O", "2i", 0.3906, 0.4058, 0.9616], ["O", "2i", 0.4111, 0.4173, 0.7713], ["O", "2i", 0.4457, 0.9965, 0.3653]], "relaxed_in": "r²SCAN", "starting_structure": "a measured one from the Crystallography Open Database"}, "ground_state": {"method": "r²SCAN", "program": "dft", "energy_above_hull_meV_per_atom": 0, "magnetic_order": "antiferromagnetic", "kind_of_order_is_decided_in_this_method": false}, "notes_on_the_results": {"notes": ["In 10²¹ V/m², Vzz comes out as +5.32 (asymmetry 0.64) at Yb1 and +8.14 (asymmetry 0.15) at Yb2. That isn't given as a value, since the f shell may be partly filled, and this calculation can't be relied on for which of its orbitals are filled.", "By Löwdin's projections, O1's p orbital along the axis of Vzz holds 1.45 electrons, and the two across it 1.78 each on average; O10's p orbital along the axis of Vzz holds 1.46 electrons, and the two across it 1.78 each on average; O2's p orbital along the axis of Vzz holds 1.44 electrons, and the two across it 1.78 each on average. These counts move charge from anions to cations, so they compare only between sites with like neighbours, and to about 0.03 electron. In our tests such counts followed large changes of a gradient, but not always those of about 10%.", "Where the asymmetry is near 1, Vzz's sign and axis say little.", "The remaining notes are on the crystal's structure and ground state.", "The magnetic order is undecided, since the lowest states are too close to rank with confidence.", "The ground state's band edges weren't searched for again with spin–orbit coupling, so its gap with that may be too wide."]}, "run_times": {"this_property": ["r²SCAN single point with electric field gradients, with its SCF unconverged (38 atoms, 84 k-points, spin-polarised): 17 min on 16 vCPUs (AMD EPYC).", "r²SCAN single point with electric field gradients (38 atoms, 84 k-points, spin-polarised): 14 min on 32 vCPUs (AMD EPYC).", "r²SCAN single point, with its SCF unconverged (38 atoms, 84 k-points, spin-polarised): 19 min on 16 vCPUs (AMD EPYC).", "r²SCAN single point (38 atoms, 84 k-points, spin-polarised): 24 min on 32 vCPUs (AMD EPYC).", "Together these used 30 vCPU-hours."]}}